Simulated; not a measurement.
{"formula": "Sr4ZrTi3O12", "space_group": "P4/mmm", "property": "electric field gradients and quadrupole couplings", "method": {"name": "r²SCAN", "program": "dft", "known_error": "In our tests on 74 crystals, 83 quadrupole couplings of various elements lay typically 10% from the measured ones, and within 25% four times in five, though small ones can be far off."}, "notes": ["The gradients are for atoms at rest. Vzz is the tensor's principal value of largest size. A coupling is the size of eQVzz/h, for the isotope's tabulated quadrupole moment Q (Stone, IAEA, INDC(NDS)-0833, 2021). A site's number counts its element's sites in the structure's order.", "The remaining notes are on the crystal's structure and ground state.", "The gap in r²SCAN is typically 20 to 30% too narrow, by our tests."], "caution": "The crystal's structure or ground state is in some doubt; see the notes after the results.", "values": {"sites": {"Sr1": {"Vzz_1e21_V_per_m2": 0.22, "asymmetry": 0.0, "isotope": "87Sr", "quadrupole_coupling_size_MHz": 1.63, "highest_NQR_line_MHz": 0.271}, "Sr2": {"Vzz_1e21_V_per_m2": -0.123, "asymmetry": 0.0, "isotope": "87Sr", "quadrupole_coupling_size_MHz": 0.911, "highest_NQR_line_MHz": 0.152}, "Zr": {"Vzz_1e21_V_per_m2": 15.7, "asymmetry": 0.0, "isotope": "91Zr", "quadrupole_coupling_size_MHz": 67.0, "highest_NQR_line_MHz": 20.1}, "Ti1": {"Vzz_1e21_V_per_m2": -3.2, "asymmetry": 0.0, "Vzz_axis": "along c (towards a neighbouring O)", "isotope": "49Ti", "quadrupole_coupling_size_MHz": 19.1, "highest_NQR_line_MHz": 4.1}, "Ti2": {"Vzz_1e21_V_per_m2": -3.67, "asymmetry": 0.0, "Vzz_axis": "along c (towards a neighbouring O)", "isotope": "49Ti", "quadrupole_coupling_size_MHz": 21.9, "highest_NQR_line_MHz": 4.7}, "O1": {"Vzz_1e21_V_per_m2": 2.29, "asymmetry": 0.5, "isotope": "17O", "quadrupole_coupling_size_MHz": 1.42, "highest_NQR_line_MHz": 0.407}, "O2": {"Vzz_1e21_V_per_m2": -4.07, "asymmetry": 0.63, "isotope": "17O", "quadrupole_coupling_size_MHz": 2.52, "highest_NQR_line_MHz": 0.71}, "O3": {"Vzz_1e21_V_per_m2": 0.05, "asymmetry": 0.0, "isotope": "17O", "quadrupole_coupling_size_MHz": 0.031, "highest_NQR_line_MHz": 0.009}, "O4": {"Vzz_1e21_V_per_m2": 0.88, "asymmetry": 0.0, "isotope": "17O", "quadrupole_coupling_size_MHz": 0.548, "highest_NQR_line_MHz": 0.164}, "O5": {"Vzz_1e21_V_per_m2": 2.23, "asymmetry": 0.64, "isotope": "17O", "quadrupole_coupling_size_MHz": 1.38, "highest_NQR_line_MHz": 0.389}}}, "structure": {"cell": {"a": 3.984, "c": 15.821}, "sites": [["Sr", "2g", 0, 0, 0.1355], ["Sr", "2g", 0, 0, 0.3783], ["Zr", "1c", 0.5, 0.5, 0], ["Ti", "1d", 0.5, 0.5, 0.5], ["Ti", "2h", 0.5, 0.5, 0.2552], ["O", "2e", 0, 0.5, 0.5], ["O", "2f", 0, 0.5, 0], ["O", "2h", 0.5, 0.5, 0.134], ["O", "2h", 0.5, 0.5, 0.3779], ["O", "4i", 0, 0.5, 0.2555]], "relaxed_in": "r²SCAN", "starting_structure": "a calculated one from the Materials Project"}, "ground_state": {"method": "r²SCAN", "program": "dft", "energy_above_hull_meV_per_atom": 34, "magnetic_order": "none"}, "notes_on_the_results": {"notes": ["The remaining notes are on the crystal's structure and ground state.", "Another structure of this formula, one from the Materials Project in space group Pmmm, lies 8 meV per atom below the crystal."]}, "run_times": {"this_property": ["r²SCAN single point with electric field gradients (20 atoms, 196 k-points): 17 s on 4 vCPUs (AMD EPYC)."]}}